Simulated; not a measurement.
{"formula": "Pu2Ti2O5Se2", "space_group": "I4/mmm", "property": "relaxed structure and formation energy", "method": {"name": "r²SCAN", "program": "dft", "known_error": "On compounds of Pa to Cm in our tests, with or without rVV10, it missed over 50 measured formation enthalpies by 0.07 to 0.08 eV per atom and 147 volumes by 2.2% on average."}, "notes": ["A learned potential took the relaxation's first steps, and DFT finished it. No distortion of lower symmetry was looked for, except any that an order of spins or orbitals brings, so the crystal may be unstable against one.", "The values with spin–orbit coupling rest on a further run, with no atom moved and the spins started along c. All the others leave it out. With Pa to Cm we haven't tested the coupling's effect on the formation energy against measurement, and it can differ much between functionals and between programs.", "The hull is built from a list of measured and predicted phases of these elements, in the same method. Most of those were relaxed by a learned potential and then loosely by DFT, which in a few left the potential's cell as it was.", "In our tests the cohesive energies of 22 transition metals missed by 0.4 eV per atom on average, and a compound carries its elements' errors in proportion.", "In our tests the cohesive energies of Th to Cm missed by up to 1 eV per atom.", "The density takes Pu's mass number as 244.", "A label such as O1 counts that element's sites, in the structure's order.", "Our list of phases has no other structure of this formula, so none was compared.", "A partly filled 5f shell has several states in r²SCAN, and a calculation can end in one that is up to 0.1 eV per atom above the lowest, with another gap and another ranking of the magnetic orders.", "The moments on plutonium are the spins alone, without the orbital moment, which opposes the spin and is usually as large or larger. The real moments on plutonium, and their order, may be quite different, or they may vanish. With five 5f electrons plutonium's real moment is about 1 μB at most, and with six it is zero, so a larger spin here doesn't mean a larger real moment.", "Plutonium has no stable isotope, so this crystal is radioactive.", "Without a U, r²SCAN can turn an insulating oxide or halide with moments into a metal.", "r²SCAN can give a metal moments that are too large, or that the real one lacks, and can choose the wrong order."], "caution": "Some of these results are doubtful; see the notes after them.", "values": {"formation_energy_eV_per_atom": -2.977, "energy_above_hull_meV_per_atom": 0, "cohesive_energy_eV_per_atom": 6.17, "band_gap_eV": 0.0, "states_at_fermi_level_per_eV_per_atom": 0.07, "unenhanced_sommerfeld_coefficient_mJ_per_K2_per_mol_of_atoms": 0.16, "density_g_per_cm3": 7.71, "volume_Å3_per_atom": 16.08, "magnetic_order": "ferromagnetic", "kind_of_order_is_decided_in_this_method": false, "net_moment_μB_per_formula_unit": 10.0, "formation_energy_with_spin_orbit_eV_per_atom": -2.96, "band_gap_with_spin_orbit_eV": 0.0, "states_at_fermi_level_with_spin_orbit_per_eV_per_atom": null, "dimensions_of_bonding": 3, "is_polar": false, "nearest_neighbours_Å": {"Ti–O": 1.8, "Pu–O": 2.45, "Pu–Se": 2.95}, "neighbours": {"Pu": "4 O at 2.45 Å and 5 Se (4 at 2.95 and 1 at 3.22 Å)", "Ti": "5 O (1 at 1.80 and 4 at 1.99 Å) and 1 Se at 3.00 Å [TiO₅Se octahedron, uneven bonds, angles 78 to 102°]", "O1": "2 Ti at 1.80 Å (180° apart)", "O2": "2 Ti at 1.99 Å (155° apart) and 2 Pu at 2.45 Å", "Se": "5 Pu (4 at 2.95 and 1 at 3.22 Å) and 1 Ti at 3.00 Å"}, "shortest_distances_of_other_pairs_Å": {"Pu–Ti": 3.35, "Ti–Ti": 3.6, "Pu–Pu": 3.88}, "lowest_mixture_of_other_formulas": [{"formula": "TiO2", "space_group": "I4_1/amd", "share_of_atoms": 0.364, "formation_energy_eV_per_atom": -3.326, "structure_is_from": "the Materials Project"}, {"formula": "Pu2Ti2O7", "space_group": "Fd-3m", "share_of_atoms": 0.333, "formation_energy_eV_per_atom": -3.484, "structure_is_by_analogy": true}, {"formula": "Pu2Se3", "space_group": "Pnma", "share_of_atoms": 0.303, "formation_energy_eV_per_atom": -1.955, "structure_is_from": "the Materials Project"}], "energy_above_that_mixture_meV_per_atom": -14}, "structure": {"cell": {"a": 3.884, "c": 23.459}, "sites": [["Pu", "4e", 0, 0, 0.3419], ["Ti", "4e", 0, 0, 0.0766], ["O", "2a", 0, 0, 0], ["O", "8g", 0, 0.5, 0.0946], ["Se", "4e", 0, 0, 0.2045]], "relaxed_in": "r²SCAN", "before_relaxation": {"source": "a calculated one from the Open Quantum Materials Database", "space_group": "I4/mmm", "cell": {"a": 3.892, "c": 23.661}, "sites": [["Pu", "4e", 0, 0, 0.34], ["Ti", "4e", 0, 0, 0.0768], ["O", "2a", 0, 0, 0], ["O", "8g", 0, 0.5, 0.0945], ["Se", "4e", 0, 0, 0.2057]]}}, "notes_on_the_results": {"notes": ["The states at the Fermi level are averaged over about 0.1 eV. Its bands overlap so little that this average may be what gives it most of them, so they and the Sommerfeld coefficient are only rough.", "Through its 4 O and 5 Se, Pu shares faces with 4 Pu and 4 Ti, edges with 4 Pu, and corners with 4 Pu and 1 Ti. Through its 5 O and 1 Se, Ti shares faces with 4 Pu, and corners with 1 Pu and 5 Ti (Ti–O–Ti 155 to 180°).", "The formation energy is relative to distorted δ-Pu (not its usual form, antiferromagnetic in r²SCAN, unlike the real metal), ω-Ti (lower in r²SCAN than its usual form), O₂ molecules and trigonal Se.", "The TiO₂ in the mixture lies 14 meV per atom below its usual form, which is in space group P4_2/mnm (COD 9001681).", "The relaxed crystal is itself among the listed phases, one from OQMD.", "The magnetic order is undecided, since the lowest states are too close to rank with confidence.", "It has no gap, as the valence and conduction bands overlap, by at least 0.11 eV. r²SCAN puts the filled 5f levels of plutonium too high and the empty ones too low, which can close a gap, and then makes its magnetic order unreliable.", "With spin–orbit coupling it has no gap, as the valence and conduction bands, of both spins together, overlap by at least 0.02 eV. Without it there is none, as they overlap by at least 0.11 eV. The two overlaps come from different k-points, so a change in them needn't all be the coupling's.", "No value is given for the states at the Fermi level with spin–orbit coupling, since the states vary too steeply with energy there for an average to describe them."]}, "run_times": {"relaxation_and_ground_state": ["The learned potential PET-OMat, first guess at the structure, which DFT may not use (11 atoms): 9 s on 4 vCPUs (Intel Xeon).", "r²SCAN single point, 8 runs (spin-polarised): from 28 s (11 atoms, 49 k-points) to 94 s (22 atoms, 64 k-points, light settings) on 4 vCPUs (Intel Xeon), summing to 8.9 min.", "r²SCAN single point, 9 runs (spin-polarised): from 21 s (22 atoms, 64 k-points, light settings) to 3.8 min (44 atoms, 128 k-points, light settings) on 16 vCPUs (Intel Xeon), summing to 8.5 min.", "r²SCAN relaxation (11 atoms, 256 k-points, spin-polarised, 8 steps): 1.9 min on 16 vCPUs (Intel Xeon).", "r²SCAN single point with band energies, 4 runs (11 atoms, 784 k-points, spin-polarised): from 39 s (bands at 14 k-points) to 99 s (bands at 461 k-points) on 16 vCPUs (Intel Xeon), summing to 4.0 min.", "r²SCAN single point with density of states (11 atoms, 144 k-points, 1,152-point k-mesh for the density of states, spin-polarised): 27 s on 16 vCPUs (Intel Xeon).", "r²SCAN+SOC single point with density of states (11 atoms, 144 k-points, 1,152-point k-mesh for the density of states): 2.9 min on 16 vCPUs (Intel Xeon).", "r²SCAN+SOC single point with band energies (11 atoms, 144 k-points, bands at 14 k-points): 2.6 min on 16 vCPUs (Intel Xeon).", "Together these used 6.0 vCPU-hours."]}}